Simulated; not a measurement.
{"guest": "N", "face": "Ti₅Si₃(0001)", "about": "N in place of Si, from the face inwards. That bears on whether it gathers at the face of a growing film of Ti5Si3, or is buried in it. The face was cut from the crystal with a = 7.44, c = 5.10 Å, with Si and Ti outermost. In r²SCAN+rVV10 a thinner clean slab has a lower magnetic state, which isn't used.", "method": "Plane-wave PAW DFT in VASP 6.6.1, with its usual datasets at 450 eV. rev-vdW-DF2 made the structures, from the proposals of the learned potential PET-MAD. RPBE, BEEF-vdW and r²SCAN+rVV10 are single points on those, with all lengths scaled to each one's own lattice. The face is an ideal one, in a small cell with no other defect, and energies are electronic unless they say otherwise. The slab is Ti28Si18, 12.8 Å thick with its lowest 16 atoms held, in a cell of 0.48 nm² by 26.3 Å. Its k-mesh is 3×3 for structures and 5×5 for energies, which are extrapolated from a Gaussian smearing of 0.2 eV, and have a dipole correction. The slab's runs have no spin, and each state was tested for a magnet from one start in rev-vdW-DF2. Against rev-vdW-DF2's, lengths are +1.1% in RPBE, +0.2% in BEEF-vdW, +0.0% in r²SCAN+rVV10. The guest is counted from NH3 less 3/2 H2, in the gas, and the atom that it replaces from solid Si, which needn't be in equilibrium with this compound.", "search": "One Si atom was replaced in each of 3 of its planes. At each site, PET-MAD relaxed 32 starts up to 1.5 Å off the site, and DFT the lowest one or two that stayed within 2.4 Å of it and left the other atoms on theirs. Any structure in which whole planes of the film had slid was set aside, even if lower, since these values are for the unfaulted film. The guest may be lower between the atoms, on top of the face, or where a neighbour has filled the site, none of which is sought here, and nor is any barrier.", "known_errors": ["Our check against measurements, mostly quoted ones, had only lone atoms in pure metals, with no halogen and only two on a lattice site. It added the interstitials' zero-point energies. For the deepest H's energy against the enthalpy of solution in the bulk, in 14 cases (H), rev-vdW-DF2 was off by a mean 0.11 eV (24% of their mean size), and by 21% in the changes between them, which met our mark. The first figure is 42% in RPBE, 52% in BEEF-vdW and 23% in r²SCAN+rVV10. For the face's state against the deepest, beside the enthalpy of segregation, in 15 cases (C, S, Si and H), rev-vdW-DF2 was off by a mean 0.29 eV (23% of their mean size), and by 56% in the changes between them, which missed our mark. The first figure is 25% in RPBE, 25% in BEEF-vdW and 30% in r²SCAN+rVV10. Those on a lattice site were off by 0.70 eV (50%) and 0.75 eV (79%), against measurements that we had marked beforehand as weak.", "In random samples, the differences between a case's states and tops moved by a mean 0.01 eV (1% of their mean size) and at most 0.10 eV, in 174 cases, with two more k-points each way in rev-vdW-DF2. Lone atoms' formation energies then moved by a mean 0.01 eV (1% of their mean size) and at most 0.14 eV, in 171 cases. The Bader charges' grid wasn't tested.", "Our DFT code, a second code with its own datasets, differed on the energies between states and tops by a mean 0.02 eV (1% of their mean size) and at most 0.14 eV, in 122 cases, and in r²SCAN+rVV10 by a mean 0.02 eV (1% of their mean size) and at most 0.15 eV, in 122 cases. It didn't repeat the formation energies.", "On lattice sites, a larger slab moved those differences in rev-vdW-DF2 by a mean 0.11 eV (13% of their mean size) and at most 0.53 eV, in 18 cases, and the formation energies by a mean 0.09 eV (5% of their mean size) and at most 0.59 eV, in 20 cases.", "Between the atoms, a larger slab moved those differences in rev-vdW-DF2 by a mean 0.08 eV (4% of their mean size) and at most 0.37 eV, in 9 cases, and the formation energies by a mean 0.05 eV (4% of their mean size) and at most 0.20 eV, in 9 cases.", "With three times the starts, on the same potential, 1 of 119 states and 1 of 15 tops were new or over 0.05 eV lower."], "sites": [{"site_under_the_outermost_atoms_Å": 0.0, "the_guest_lies": "in the site", "formation_energy_eV": {"rev-vdW-DF2": -0.7, "RPBE": -0.05, "BEEF-vdW": -0.45, "r²SCAN+rVV10": -0.5, "range": "0.65 eV, 153% of their mean size", "signs": "agree"}, "energy_over_that_at_5.1_Å_eV": {"rev-vdW-DF2": -2.34, "RPBE": -2.39, "BEEF-vdW": -2.41, "r²SCAN+rVV10": -2.47, "range": "0.13 eV, 5% of their mean size", "signs": "agree"}, "in_rev-vdW-DF2": {"move_off_the_site_Å": 0.76, "height_over_the_clean_face's_outermost_atoms_Å": -0.51, "nearest_neighbours_Å": {"Ti": [2.04, 2.04, 2.16, 2.24, 2.24]}, "bader_charge_e": -1.65, "largest_move_of_a_film_atom_Å": 0.55, "it_and_its_neighbours_Å": "N 0.00 0.00 -0.51; Ti 0.60 1.93 -0.18; Ti -1.97 0.45 -0.18; Ti -0.26 0.44 -2.61; Ti -0.83 -2.01 -1.04; Ti 2.16 -0.29 -1.04"}}, {"site_under_the_outermost_atoms_Å": 2.6, "outcome": "No minimum was found with the guest on that site. DFT's starts ended 2 with whole planes of the film slid sideways."}, {"site_under_the_outermost_atoms_Å": 5.1, "the_guest_lies": "in the site", "formation_energy_eV": {"rev-vdW-DF2": 1.64, "RPBE": 2.34, "BEEF-vdW": 1.96, "r²SCAN+rVV10": 1.97, "range": "0.70 eV, 35% of their mean size", "signs": "agree"}, "in_rev-vdW-DF2": {"move_off_the_site_Å": 0.62, "height_over_the_clean_face's_outermost_atoms_Å": -5.22, "nearest_neighbours_Å": {"Ti": [2.05, 2.05, 2.42, 2.43]}, "bader_charge_e": -1.64, "largest_move_of_a_film_atom_Å": 0.25, "it_and_its_neighbours_Å": "N 0.00 0.00 -5.22; Ti 0.67 1.93 -5.21; Ti -2.01 0.39 -5.21; Ti -0.22 0.37 -7.60; Ti -0.24 0.41 -2.84"}}], "run_times": ["rev-vdW-DF2 single points on a crystal at several volumes in VASP, 2 runs (2 to 16 atoms): 395 to 1,258 s each on 16 vCPUs (AMD EPYC, Intel Xeon).", "RPBE single points on a crystal at several volumes in VASP, 2 runs (2 to 16 atoms): 23 to 595 s each on 16 vCPUs (AMD EPYC).", "BEEF-vdW single points on a crystal at several volumes in VASP, 2 runs (2 to 16 atoms): 395 to 1,285 s each on 16 vCPUs (AMD EPYC, Intel Xeon).", "r²SCAN+rVV10 single points on a crystal at several volumes in VASP, 2 runs (2 to 16 atoms): 367 to 1,272 s each on 16 vCPUs (AMD EPYC, Intel Xeon).", "a search with the learned potential PET-MAD, 4 runs (46 atoms): 36 to 94 s each on 16 vCPUs (AMD EPYC).", "rev-vdW-DF2 relaxation of a slab in VASP, with the learned potential PET-MAD choosing the steps, 6 runs (46 atoms): 655 to 3,318 s each on 16 vCPUs (AMD EPYC, Intel Xeon).", "rev-vdW-DF2 single point on a slab in VASP, with Bader's charges by critic2, 3 runs (46 atoms): 474 to 1,152 s each on 16 vCPUs (AMD EPYC, Intel Xeon).", "RPBE, BEEF-vdW and r²SCAN+rVV10 single points on a slab in VASP, 3 runs (46 atoms): 2,356 to 3,816 s each on 16 vCPUs (AMD EPYC, Intel Xeon).", "rev-vdW-DF2 test for spin in VASP, 3 runs (46 atoms): 5,880 to 7,708 s each on 16 vCPUs (AMD EPYC, Intel Xeon).", "rev-vdW-DF2 relaxation of a molecule, and its single points in four functionals, in VASP, 2 runs (2 to 4 atoms): 132 to 197 s each on 16 vCPUs (AMD EPYC, Intel Xeon)."]}